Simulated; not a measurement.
{"formula": "SbSeI", "space_group": "Pnma", "property": "the electronic and static permittivities, Born charges and optical vibrations at Γ", "method": {"name": "the dielectric response, starting from the crystal as relaxed in HSEsol", "program": "our DFT code", "run_in": "HSEsol", "by_quantity": ["birefringence: HSEsol, of the electrons alone, at long wavelengths; in size", "refractive index: HSEsol, of the electrons alone, at long wavelengths"], "in_general": "Perturbation theory gives the electronic permittivity and, except in most magnets, the Born charges. Where it can't take the ground state's functional, another stands in. Harmonic vibrations give the ions' part. Against measurements, r²SCAN's electronic permittivity was typically 5% off (HSE06's 2%), at worst 31% high or 66% low, and the top frequency 3%. Across 120 crystals, r²SCAN's static permittivity was typically 4% off below 20, and 21% above. Our DFT code gives the electrons' response and force constants. A repeat uses VASP. Our own scripts take slopes where runs give only forces or Berry phases, impose symmetry and sum rules, find the modes, and apply Gonze and Lee's formulas.", "caveats": ["Our DFT code calculated the response to a field and the vibrations at Γ by perturbation theory in HSEsol, for the relaxed crystal. The force constants come from a coarser k-mesh than usual, and are corrected by the change that r²SCAN shows between the two. The field's k-mesh was a little too coarse. So the response is corrected by two thirds of the change that r²SCAN shows from that mesh to a converged one, since HSE06's electronic permittivity changed by about that share in our tests.", "Those differ slightly, which adds to the error of any difference between the runs, and can by itself fail a check."]}, "values": {"electronic_permittivity": 9.6, "static_permittivity": 80.8, "refractive_index": 3.098, "birefringence": 0.902, "lowest_optical_vibration_at_Γ_in_cm⁻¹": 23, "highest_vibration_at_Γ_without_the_longitudinal_shift_in_cm⁻¹": 227, "highest_vibration_at_Γ_with_the_longitudinal_shift_in_cm⁻¹": 231}, "structure": {"cell": {"a": 8.73, "b": 4.102, "c": 10.479}, "sites": [["Sb", "4c", 0.1143, 0.25, 0.1295], ["Se", "4c", 0.3349, 0.25, 0.4558], ["I", "4c", 0.0197, 0.25, 0.6777]], "relaxed_in": "HSEsol", "starting_structure": "a measured one from the Crystallography Open Database"}, "notes_on_the_results": {"notes": ["Our DFT code calculated the response to a field and the vibrations at Γ by perturbation theory in HSEsol, for the relaxed crystal. The force constants come from a coarser k-mesh than usual, and are corrected by the change that r²SCAN shows between the two. The field's k-mesh was a little too coarse. So the response is corrected by two thirds of the change that r²SCAN shows from that mesh to a converged one, since HSE06's electronic permittivity changed by about that share in our tests. Uncorrected, its mean is 9.41.", "Electronic permittivity ε∞, with the ions held: 7.04 along a, 12.63 along b and 9.12 along c, with a mean of 9.60. Well below the gap and above the vibrations, the mean gives a refractive index of 3.098, and the birefringence is 0.902.", "Born charges in e, as means over directions: Sb +4.21 (principal values +1.88, +3.80 and +6.96), Se −1.91 (principal values −3.57, −1.63 and −0.52), I −2.31 (principal values −3.38, −2.81 and −0.73).", "Static permittivity, with the ions free and the cell held: 9.62 along a, 213 along b and 19.5 along c, with a mean of 80.8. Of the 71.2 that the ions add to the mean, 65.1 comes from the vibration at 36 cm⁻¹ (kinetic energy 55% Sb and 45% I). The lowest vibration that adds 0.1 or more is at 29 cm⁻¹ (46% I, 32% Sb and 22% Se), and adds 0.20. The polar vibrations' mean frequency, weighted by what each adds and taken over inverse squares, is 37 cm⁻¹.", "Optical vibrations at Γ, without the longitudinal shift, run from 23 to 227 cm⁻¹, and number 33. The lowest one's kinetic energy is 68% Sb, 19% Se and 13% I, and the highest one's 60% Se and 40% Sb. With the field that a long polar wave brings, the highest frequency in any direction is 231 cm⁻¹."]}, "run_times": {"this_calculation": ["Our DFT code, HSEsol DFPT Γ-point phonons with their ground state (12 atoms, 12 k-points): 17 min on 16 vCPUs (Intel Xeon).", "Our DFT code, r²SCAN DFPT Γ-point phonons with their ground state, 2 runs (12 atoms): 15 s (12 k-points) and 34 s (40 k-points) on 16 vCPUs (AMD EPYC).", "Our DFT code, HSEsol single point (12 atoms, 12 k-points): 78 s on 16 vCPUs (Intel Xeon).", "Our DFT code, HSEsol DFPT permittivity and Born charges with their ground state (12 atoms, 12 k-points): 10 min on 16 vCPUs (AMD EPYC).", "Our DFT code, HSEsol DFPT permittivity and Born charges with their ground state (12 atoms, 48 k-points): 21 min on 32 vCPUs (AMD EPYC).", "Our DFT code, r²SCAN DFPT permittivity and Born charges with their ground state (12 atoms, 12 k-points): 2.7 min on 4 vCPUs (AMD EPYC).", "Our DFT code, r²SCAN DFPT permittivity and Born charges with their ground state (12 atoms, 48 k-points): 4.3 min on 16 vCPUs (Intel Xeon).", "Our DFT code, r²SCAN DFPT permittivity and Born charges with their ground state (12 atoms, 40 k-points, further k-points of its own for the field's response): 63 s on 16 vCPUs (AMD EPYC).", "Together these used 21 vCPU-hours."]}}